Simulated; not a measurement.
{"formula": "BiMnS2Cl", "space_group": "Pnma", "property": "electric field gradients and quadrupole couplings", "method": {"name": "r²SCAN", "program": "dft", "known_error": "In our tests on 74 crystals, none a known magnet or with a U, 83 quadrupole couplings lay typically 10% from the measured ones, but small ones can be far off, and in four salts with nearly degenerate d orbitals Fe's Mössbauer splittings were mostly 1.6 to 3 times too large."}, "notes": ["The gradients are for atoms at rest. Vzz is the tensor's principal value of largest size. A coupling is the size of eQVzz/h, for the isotope's tabulated quadrupole moment Q (Stone, IAEA, INDC(NDS)-0833, 2021, and for Bi arXiv:2503.19488). A site's number counts its element's sites in the structure's order. The gradients are calculated with harder PAW data than usual, which can change the gradients at elements other than Bi by about a tenth.", "Spin–orbit coupling is left out, which can move the gradients at and beside Bi. In our tests it moved some heavy elements' by next to nothing, and Bi's in Bi₂Se₃ by over half.", "The gradients are those of the magnetic state, whose order, uneven filling of the orbitals or slight distortion can give a site a gradient or an asymmetry that the structure's symmetry forbids. Where it makes a site's atoms differ, the largest is given. An NQR line leaves out the hyperfine field of that order, which would split it.", "The remaining notes are on the crystal's structure and ground state.", "Without spin–orbit coupling, the gap in r²SCAN of a compound of Pb, Bi or Po can be far wider than the real one, as it is in PbTe and Bi₂Te₃.", "With spin–orbit coupling a gap in r²SCAN is usually too narrow, so it needn't be nearer the real one than the gap without.", "r²SCAN can choose the wrong magnetic order, or give one to a crystal that really has none."], "caution": "The crystal's structure or ground state is in some doubt; see the notes after the results.", "structure": {"cell": {"a": 9.417, "b": 3.889, "c": 12.356}, "sites": [["Bi", "4c", 0.1997, 0.25, 0.0316], ["Mn", "4c", 0.4988, 0.25, 0.7589], ["S", "4c", 0.252, 0.25, 0.6782], ["S", "4c", 0.447, 0.25, 0.3835], ["Cl", "4c", 0.0612, 0.25, 0.3858]], "relaxed_in": "r²SCAN", "starting_structure": "a measured one from the Crystallography Open Database"}, "values": {"sites": {"Bi": {"Vzz_1e21_V_per_m2": -29.1, "asymmetry": 0.21, "Vzz_axis": "at 22° to its shortest bond (to S)", "isotope": "209Bi", "quadrupole_coupling_size_MHz": 297, "highest_NQR_line_MHz": 49.4}, "Mn": {"Vzz_1e21_V_per_m2": -3.05, "asymmetry": 0.51, "isotope": "55Mn", "quadrupole_coupling_size_MHz": 24.3, "highest_NQR_line_MHz": 6.98}, "S1": {"Vzz_1e21_V_per_m2": -5.96, "asymmetry": 0.06, "isotope": "33S", "quadrupole_coupling_size_MHz": 10.0, "highest_NQR_line_MHz": 5.01}, "S2": {"Vzz_1e21_V_per_m2": 6.6, "asymmetry": 0.15, "isotope": "33S", "quadrupole_coupling_size_MHz": 11.1, "highest_NQR_line_MHz": 5.56}, "Cl": {"Vzz_1e21_V_per_m2": -5.94, "asymmetry": 0.52, "isotope": "35Cl", "quadrupole_coupling_size_MHz": 11.7, "highest_NQR_line_MHz": 6.12}}}, "ground_state": {"method": "r²SCAN", "program": "dft", "energy_above_hull_meV_per_atom": 0, "magnetic_order": "antiferromagnetic"}, "notes_on_the_results": {"notes": ["By Löwdin's projections, Bi's p orbital along the axis of Vzz holds 0.77 electrons, and the two across it 0.70 each on average. These counts move charge from anions to cations, so they compare only between sites with like neighbours, and to about 0.03 electron. In our tests an imbalance of under 0.2 electron followed the gradient poorly.", "The remaining notes are on the crystal's structure and ground state.", "The ground state's band edges weren't searched for again with spin–orbit coupling, so its gap with that may be too wide."]}, "run_times": {"this_property": ["r²SCAN single point with electric field gradients (40 atoms, 54 k-points, spin-polarised, 800 eV cutoff): 5.0 min on 16 vCPUs (AMD EPYC).", "r²SCAN single point (40 atoms, 54 k-points, spin-polarised): 57 s on 16 vCPUs (AMD EPYC).", "Together these used 96 vCPU-minutes."]}}